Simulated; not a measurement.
{"formula": "LiUN2", "space_group": "I4_1/amd", "property": "band gap", "method": {"name": "HSE06, without phonons or spin–orbit coupling", "program": "dft", "known_error": "We have no test on such magnets, and in our tests on four magnetic dioxides of actinides HSE06 missed the measured gap by 0.3 eV on average."}, "notes": ["HSE06's band edges were sought on its k-mesh, at points where the ground state's bands lie at or near their edges, and where its own levels pointed to a narrower gap. So a place that symmetry doesn't fix is usually taken from those bands, and is only rough.", "HSE06 with spin–orbit coupling isn't set up here for magnets.", "Spin–orbit coupling, which is left out, splits a partly filled f shell, and may change this gap markedly.", "Coordinates of k are in the reciprocal axes of the conventional cell.", "The remaining notes are on the crystal's structure and ground state.", "A partly filled 5f shell has several states in r²SCAN, and a calculation can end in one that is up to 0.1 eV per atom above the lowest, with another gap and another ranking of the magnetic orders. In our tests against measurement, r²SCAN bound U₂N₃ too strongly, by 0.12 to 0.15 eV per atom, though it had UN's formation energy right.", "The ground state's moments on uranium are the spins alone, without the orbital moments that spin–orbit coupling brings. The real moments on uranium, and their order, may be quite different, or they may vanish.", "r²SCAN puts the filled 5f levels of uranium too high and the empty ones too low, so the real gap may be much wider than r²SCAN's.", "r²SCAN can choose the wrong magnetic order, or give one to a crystal that really has none."], "values": {"band_gap_eV": 2.2, "gap_type": "indirect", "valence_top_at": "zone-boundary point k = (0.5, 0.5, 0)", "conduction_bottom_at": "near k = (0.11, 0.11, 0)", "least_direct_gap_eV": 2.57, "least_direct_gap_at": "zone-boundary point k = (0.5, 0.5, 0.5)", "band_gap_with_spin_orbit_eV": null}, "structure": {"origin_choice": 2, "cell": {"a": 4.39, "c": 11.083}, "sites": [["Li", "4a", 0, 0.75, 0.125], ["U", "4b", 0, 0.25, 0.375], ["N", "8e", 0, 0.25, 0.167]], "relaxed_in": "r²SCAN", "starting_structure": "a measured one from the Crystallography Open Database"}, "ground_state": {"method": "r²SCAN", "program": "dft", "energy_above_hull_meV_per_atom": 0, "band_gap_eV": 0.56, "band_gap_with_spin_orbit_eV": 0.28, "magnetic_order": "antiferromagnetic"}, "run_times": {"this_property": ["HSE06 single point with band energies, 2 runs (8 atoms, 75 k-points, bands at 6 k-points, spin-polarised): 74 to 87 s each on 16 vCPUs (AMD EPYC).", "PBEsol+U single point, 2 runs (8 atoms, 32 k-points, spin-polarised): 7 to 8 s each on 4 vCPUs (AMD EPYC).", "PBEsol+U search for the lowest filling of the orbitals (8 atoms, 32 k-points, spin-polarised, light settings): 16 s on 4 vCPUs (AMD EPYC).", "Together these used 45 vCPU-minutes."]}}